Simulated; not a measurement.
{"formula": "Sr4PSe2Cl", "space_group": "I4/mmm", "property": "spin–orbit splittings at the band edges", "method": {"name": "r²SCAN with spin–orbit coupling", "program": "dft", "known_error": "In our tests on 11 semiconductors with no atom heavier than tellurium, r²SCAN's split-off energies were typically 5% under the measured ones (in Carrier and Wei, arXiv:cond-mat/0403409), while its gaps are usually too narrow, and its spin splittings have had only one test against measurement (Sakano et al., arXiv:1205.3005)."}, "notes": ["The bands, and so the gap, were made self-consistent with spin–orbit coupling, with no atom moved.", "The crystal has an inversion, which with time reversal keeps every level twofold, so no band's spins are split.", "Coordinates of k are in the reciprocal axes of the conventional cell.", "The remaining notes are on the crystal's structure and ground state.", "The gap in r²SCAN+rVV10 is typically 20 to 30% too narrow, by our tests."], "structure": {"cell": {"a": 6.167, "c": 12.54}, "sites": [["Sr", "4c", 0, 0.5, 0], ["Sr", "4e", 0, 0, 0.2345], ["P", "2a", 0, 0, 0], ["Se", "4d", 0, 0.5, 0.25], ["Cl", "2b", 0, 0, 0.5]], "relaxed_in": "r²SCAN+rVV10", "starting_structure": "a calculated one from the Alexandria database"}, "values": {"r²SCAN_gap_without_the_coupling_eV": 1.58, "r²SCAN_gap_with_the_coupling_eV": 1.58, "valence_top_at": "zone-boundary point k = (0, 0, 1)", "conduction_bottom_at": "Γ", "valence_spin_splitting_meV": 0, "valence_spin_splitting_coefficient_α_eV_Å": 0, "conduction_spin_splitting_meV": 0, "conduction_spin_splitting_coefficient_α_eV_Å": 0}, "ground_state": {"method": "r²SCAN+rVV10", "program": "dft", "energy_above_hull_meV_per_atom": 4, "magnetic_order": "none"}, "notes_on_the_results": {"notes": ["Without the coupling, neither edge is a threefold level that lies clear of the other bands, so no split-off energy is given."]}, "run_times": {"this_property": ["r²SCAN single point, 2 runs (8 atoms): 7 s (144 k-points) and 8 s (36 k-points) on 4 vCPUs.", "r²SCAN single point with band energies, 2 runs (8 atoms, 36 k-points): 7 s (bands at 19 k-points) and 9 s (bands at 49 k-points) on 4 vCPUs (AMD EPYC).", "r²SCAN+SOC single point with band energies (8 atoms, 36 k-points, with a search for the band edges over many further k-points): 5 s on 16 vCPUs (AMD EPYC).", "Together these used 3.4 vCPU-minutes."]}}